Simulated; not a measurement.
{"material": "amorphous Si₄₁B₂₉Ca₁₆Y₁₄ oxide", "family": "silicate glasses and oxynitrides", "design": {"base": "Si", "second": "Y", "second_percent": 14, "third": "B", "third_percent": 29, "fourth": "Ca", "fourth_percent": 16, "nitrogen": 0}, "nominal_atomic_percent": {"B": 11.05, "Ca": 6.1, "O": 61.9, "Si": 15.62, "Y": 5.33}, "method": "One cell of this glass, which learned potentials quenched from the melt and DFT then relaxed. One cell's values scatter about the glass's. Springs kept the hot anions from pairing. So fast a quench leaves more disorder than a real glass has, and the composition may really crystallise or unmix. VASP then calculated the cells in r²SCAN+rVV10 at one k-point, without spin. A cell counts as relaxed if no force is over 0.15 eV/Å. A learned potential proposes how the ions follow a strain or a field, and directions in which it slides are pinned. That can leave one cell's modulus a fifth too high. The moduli are Voigt's averages, an upper bound. Neighbours are counted within 1.32 times the cation's usual distance to its three nearest anions, and their means are over the cations. The mean bond length averages each kind of bond's median. The formation energy is from the elements' crystals and molecules, whose runs had their own cutoff and k-meshes, with no correction. The electrons' responses are plain r²SCAN's. The spectrum is of independent electrons on a finer mesh, with the empty bands raised by HSE06's shift. Tauc's line is fitted where α is 30,000 to 200,000 per cm, and no gap is given where it ends well below the cells' lowest transitions. The index is at 633 nm, from ε∞ in a finite field, with that spectrum's dispersion.", "check_against_measurements": {"summary": "Against measurements on dense films and bulk glasses of oxides and oxynitrides, this method's mean error, and its root-mean-square error in a change, were: density 1% low and 5% (45 cases); Young's modulus 18% low and 21% (29 cases); index 1% high and 3% (34 cases); dielectric constant κ 3% low and 37% (76 cases); Tauc gap 13% low and 23% (31 cases, and 1 with no value). Over amorphous materials of all sorts, they were 1% high and 2% for 50 bond lengths, and 1% high and 13% for 53 coordination numbers. No formation energy or thermal conductivity was compared.", "properties": {"density": {"bar": "met", "least_change_taken_as_resolved": "12%"}, "Young's modulus": {"bar": "missed, with an error in a change of 21% (23% among films), against a bar of 11% and 64% for predicting no change", "least_change_taken_as_resolved": "26%"}, "refractive index": {"bar": "missed, with an error in a change of 4.1% among films, against a bar of 3.5% and 19% for predicting no change", "least_change_taken_as_resolved": "7%"}, "dielectric constant κ": {"bar": "missed, with an error in a change of 37% (45% among films), against a bar of 15% and 90% for predicting no change", "least_change_taken_as_resolved": "57%"}, "Tauc gap": {"bar": "missed, with an error in a change of 23%, against a bar of 9% and 39% for predicting no change", "least_change_taken_as_resolved": "26%"}, "mean bond length": {"bar": "missed, with an error in a change of 2.7% among films, against a bar of 2% and 22% for predicting no change", "least_change_taken_as_resolved": "4%"}, "mean coordination number": {"bar": "missed, with an error in a change of 13% (15% among films), against a bar of 10% and 69% for predicting no change", "least_change_taken_as_resolved": "17%"}}}, "atoms_in_the_cell": {"B": 11, "Ca": 6, "O": 60, "Si": 15, "Y": 5}, "density_g_per_cm3": 2.829, "mean_coordination": 4.378, "mean_bond_length_angstrom": 1.887, "formation_energy_ev_per_atom": -3.036, "failures": ["It gave no elastic constants. They came out unstable, which this method's noise can cause."], "structure_from_the_learned_potential": {"cubic_cell_side_angstrom": 10.923, "positions_angstrom": {"B": [[8.21, 4.518, 1.369], [8.23, 3.63, 6.405], [5.451, 3.076, 8.296], [4.162, 9.462, 5.565], [3.626, 10.706, 3.351], [5.993, 4.54, 5.606], [2.515, 7.561, 9.242], [6.87, 8.252, 7.781], [6.901, 0.19, 0.427], [3.892, 4.765, 4.279], [4.327, 7.03, 0.824]], "Ca": [[5.537, 4.227, 10.772], [1.416, 0.028, 5.306], [4.447, 7.9, 3.272], [7.992, 0.0, 3.855], [4.6, 10.725, 8.68], [9.361, 4.496, 9.492]], "O": [[0.072, 4.027, 4.426], [1.524, 8.757, 6.151], [6.812, 9.61, 8.023], [4.703, 4.288, 8.459], [7.805, 3.49, 2.212], [6.769, 9.778, 0.47], [0.263, 2.542, 6.628], [4.271, 5.781, 3.548], [6.187, 5.901, 5.735], [7.998, 7.633, 7.363], [2.71, 6.199, 8.98], [3.503, 9.692, 4.326], [6.872, 0.187, 5.813], [4.3, 10.411, 6.447], [7.673, 4.732, 0.164], [1.196, 6.508, 4.52], [6.639, 3.099, 9.056], [0.565, 4.188, 10.206], [5.05, 1.962, 7.721], [2.912, 3.422, 10.853], [0.469, 9.066, 3.909], [1.031, 1.742, 0.463], [9.47, 10.138, 2.289], [1.326, 5.052, 2.302], [10.605, 7.687, 1.881], [3.78, 10.324, 2.074], [7.436, 0.942, 1.467], [10.632, 1.272, 4.379], [1.3, 7.722, 10.042], [9.821, 6.878, 10.496], [10.044, 7.638, 5.634], [4.253, 5.875, 0.186], [5.731, 7.502, 7.856], [3.802, 6.081, 6.71], [3.488, 1.078, 3.697], [4.853, 3.991, 5.042], [6.548, 9.124, 3.087], [8.038, 7.67, 1.347], [4.762, 8.192, 5.541], [8.95, 2.107, 10.198], [8.732, 4.211, 7.461], [2.224, 4.129, 7.448], [2.631, 4.258, 4.436], [3.144, 7.581, 1.265], [10.278, 9.619, 10.253], [6.803, 3.602, 6.136], [3.56, 0.378, 10.551], [8.04, 1.041, 7.994], [0.925, 10.08, 1.522], [6.403, 1.715, 3.692], [10.407, 7.973, 8.187], [3.316, 8.605, 9.199], [9.247, 5.368, 1.782], [5.357, 2.621, 1.402], [9.085, 9.884, 6.7], [1.586, 2.066, 8.829], [2.692, 1.66, 6.376], [8.87, 2.903, 5.431], [6.604, 0.781, 10.146], [5.503, 7.654, 1.176]], "Si": [[1.261, 4.983, 3.893], [0.673, 7.921, 5.116], [1.469, 2.844, 10.258], [1.745, 2.571, 7.271], [6.768, 8.606, 1.613], [7.702, 10.688, 7.084], [3.361, 5.118, 7.916], [6.69, 2.287, 2.244], [7.638, 1.799, 9.351], [9.431, 8.296, 6.95], [10.621, 8.149, 9.763], [9.396, 6.867, 1.183], [5.145, 6.911, 6.459], [10.456, 2.664, 5.153], [10.797, 9.232, 2.418]], "Y": [[4.953, 1.604, 5.503], [2.015, 5.534, 0.43], [2.629, 9.521, 0.31], [10.146, 0.509, 0.555], [3.364, 1.645, 1.318]]}}, "structure_relaxed_by_dft": {"cubic_cell_side_angstrom": 10.865, "positions_angstrom": {"B": [[8.092, 4.538, 1.427], [8.22, 3.526, 6.344], [5.411, 3.084, 8.274], [4.174, 9.371, 5.54], [3.641, 10.609, 3.325], [5.981, 4.46, 5.557], [2.503, 7.573, 9.152], [6.877, 8.175, 7.745], [6.766, 0.205, 0.421], [3.911, 4.633, 4.154], [4.262, 6.978, 0.793]], "Ca": [[5.431, 4.228, 10.76], [1.507, 0.096, 5.258], [4.44, 7.693, 3.292], [7.813, 10.766, 3.804], [4.571, 10.685, 8.654], [9.239, 4.512, 9.441]], "O": [[0.059, 4.121, 4.489], [1.644, 8.719, 6.166], [6.826, 9.529, 8.021], [4.633, 4.279, 8.414], [7.689, 3.487, 2.251], [6.531, 9.747, 0.471], [0.269, 2.45, 6.558], [4.355, 5.544, 3.318], [6.18, 5.822, 5.675], [7.983, 7.577, 7.235], [2.607, 6.217, 8.851], [3.575, 9.561, 4.266], [6.836, 0.135, 5.804], [4.258, 10.335, 6.418], [7.579, 4.75, 0.208], [1.341, 6.52, 4.483], [6.601, 3.14, 9.031], [0.503, 4.191, 10.124], [5.042, 1.948, 7.717], [2.847, 3.448, 10.812], [0.59, 9.075, 3.917], [0.976, 1.766, 0.474], [9.432, 10.109, 2.355], [1.239, 5.055, 2.267], [10.536, 7.67, 1.969], [3.817, 10.295, 2.035], [7.341, 0.925, 1.466], [10.777, 1.363, 4.2], [1.311, 7.78, 9.991], [9.854, 6.807, 10.508], [10.093, 7.621, 5.585], [4.129, 5.892, 0.049], [5.753, 7.395, 7.859], [3.803, 6.036, 6.633], [3.418, 1.021, 3.725], [4.828, 3.918, 5.01], [6.488, 8.991, 3.074], [8.019, 7.752, 1.213], [4.832, 8.126, 5.536], [8.88, 2.129, 10.186], [8.723, 4.115, 7.398], [2.16, 4.136, 7.367], [2.626, 4.201, 4.336], [3.117, 7.545, 1.315], [10.124, 9.564, 10.233], [6.785, 3.516, 6.087], [3.497, 0.434, 10.494], [8.004, 1.054, 7.962], [0.93, 10.043, 1.502], [6.318, 1.661, 3.691], [10.351, 7.894, 8.166], [3.357, 8.578, 9.148], [9.096, 5.407, 1.884], [5.263, 2.595, 1.416], [9.097, 9.845, 6.688], [1.56, 2.072, 8.784], [2.734, 1.688, 6.366], [8.849, 2.793, 5.359], [6.531, 0.805, 10.076], [5.485, 7.498, 1.164]], "Si": [[1.263, 4.992, 3.86], [0.791, 7.913, 5.108], [1.418, 2.856, 10.203], [1.729, 2.563, 7.23], [6.676, 8.54, 1.566], [7.694, 10.62, 7.073], [3.304, 5.114, 7.846], [6.6, 2.267, 2.253], [7.585, 1.825, 9.308], [9.431, 8.247, 6.894], [10.555, 8.118, 9.739], [9.339, 6.869, 1.229], [5.174, 6.835, 6.447], [10.452, 2.664, 5.069], [10.774, 9.221, 2.459]], "Y": [[4.929, 1.563, 5.51], [1.911, 5.561, 0.392], [2.645, 9.49, 0.313], [10.058, 0.534, 0.595], [3.25, 1.657, 1.357]]}}, "run_times": ["melt and quench on the learned potential PET-MAD-S 1.6 (with VASP's single points, to correct its pressure), 6 runs (97 to 100 atoms): 2,785 to 4,744 s each on 4 vCPUs (AMD EPYC, Intel Xeon).", "r²SCAN+rVV10 relaxation in VASP, 6 runs (97 to 100 atoms): 370 to 1,322 s each on 16 vCPUs (AMD EPYC).", "r²SCAN response to a field in VASP, 4 runs (97 to 100 atoms): 1,595 to 1,890 s each on 16 vCPUs (AMD EPYC).", "r²SCAN response to a field in VASP (again, by damped steps, as the Born charges had missed their sum rule), 2 runs (97 to 100 atoms): 1,454 to 1,822 s each on 16 vCPUs (Intel Xeon).", "r²SCAN+rVV10 force constants in VASP, 4 runs (97 to 100 atoms): 502 to 1,000 s each on 16 vCPUs (AMD EPYC).", "r²SCAN+rVV10 elastic constants in VASP, 5 runs (97 to 100 atoms): 1,059 to 1,430 s each on 16 vCPUs (AMD EPYC).", "HSE06 levels in VASP, 4 runs (97 to 100 atoms): 213 to 255 s each on 16 vCPUs (AMD EPYC, Intel Xeon).", "r²SCAN optical spectrum in VASP, 4 runs (97 to 100 atoms): 455 to 691 s each on 16 vCPUs (AMD EPYC).", "r²SCAN+rVV10 elastic constants in VASP, with no result: 1,892 s on 16 vCPUs (AMD EPYC)."]}